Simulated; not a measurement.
{"formula": "PdPt5Sn2", "space_group": "Pbam", "property": "Mössbauer parameters", "of": {"nucleus": "119Sn"}, "method": {"name": "r²SCAN", "program": "dft", "known_error": "In our tests its isomer shifts missed 27 measured ones by 0.12 mm/s on average, and its splittings were typically a quarter off, and too large for tin(II)."}, "notes": ["The parameters are for atoms at rest. Velocities are for the γ ray of 23.87 keV. The splitting has the sign of eQVzz, for the excited level's tabulated quadrupole moment Q of −132 mb (Stone, IAEA, INDC(NDS)-0833, 2021).", "The isomer shift is against CaSnO₃ or SnO₂, from the density at the nucleus by a straight line that is fitted to the measured shifts of 27 sites. How well it ranks similar crystals hasn't been tested.", "Spin–orbit coupling is left out, which can move the gradients at and beside Pt and Sn. In our tests it moved some heavy elements' by next to nothing, and Bi's in Bi₂Se₃ by over half."], "structure": {"cell": {"a": 5.688, "b": 11.374, "c": 4.017}, "sites": [["Pd", "2a", 0, 0, 0], ["Pt", "2c", 0, 0.5, 0], ["Pt", "4g", 0.0029, 0.2505, 0], ["Pt", "4h", 0.2477, 0.625, 0.5], ["Sn", "4h", 0.2462, 0.8759, 0.5]], "relaxed_in": "r²SCAN", "starting_structure": "a calculated one from the Alexandria database"}, "values": {"sites": {"Sn": {"isomer_shift_mm_per_s": 1.46, "quadrupole_splitting_mm_per_s": 0.01, "Vzz_1e21_V_per_m2": -0.079, "asymmetry": 0.58, "Vzz_axis": "at 45° to its shortest bond (to Pd)"}}}, "ground_state": {"method": "r²SCAN", "program": "dft", "energy_above_hull_meV_per_atom": 0, "magnetic_order": "none"}, "notes_on_the_results": {"notes": ["By Löwdin's projections, Sn's valence shell holds 1.44 s and 2.54 p electrons, of which the p orbital along the axis of Vzz holds 0.85 electrons, and the two across it 0.85 each on average. These counts move charge from anions to cations, so they compare only between sites with like neighbours, and to about 0.03 electron. In our tests an imbalance of under 0.2 electron followed the gradient poorly. In a few test crystals an s electron was worth about +3.6 mm/s of shift, and a p electron −0.4."]}, "run_times": {"this_property": ["r²SCAN single point with electric field gradients, 2 runs (16 atoms): 15 s (324 k-points) and 29 s (704 k-points) on 16 vCPUs (AMD EPYC).", "r²SCAN single point (16 atoms, 324 k-points): 21 s on 16 vCPUs (AMD EPYC).", "Together these used 17 vCPU-minutes."]}}